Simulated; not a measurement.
{"formula": "CaCuO2", "space_group": "Cmmm", "property": "band gap and magnetic moments under pressure", "method": {"name": "r²SCAN, from cells of slightly less and more volume with the shape and atoms relaxed, at 0 K", "program": "dft", "known_error": "In our tests of r²SCAN on nine mostly stiff crystals without moments, the gap's dE/d ln V was on average 1.0 eV from the measured one and its dE/dP 7 meV per GPa, though a soft crystal's error per GPa can be many times that, and those tests say nothing of a magnet's slopes."}, "notes": ["The remaining notes are on the crystal's structure and ground state.", "The crystal's relaxation began in space group P2_12_12 with 16 atoms in the primitive cell, and ended within 0.03 Å of the higher symmetry of space group Cmmm.", "A real form can lie above another if it is made at high pressure or temperature. DFT can also misrank two forms, as r²SCAN puts rutile above anatase, and hcp Co above bcc.", "r²SCAN can choose the wrong magnetic order, or give one to a crystal that really has none."], "caution": "Some of these results are doubtful; see the notes after them.", "values": {"gap_slope_with_pressure_meV_per_GPa": -1.0, "gap_slope_with_log_volume_eV": 0.12, "least_direct_gap_slope_with_log_volume_eV": -0.43, "log_moment_slope_with_log_volume": 0.38, "hydrostatic_bulk_modulus_GPa": 120}, "measured": ["Measured on CaCuO2 (P4/mmm): bulk modulus 96 GPa."], "structure": {"cell": {"a": 5.408, "b": 11.029, "c": 3.143}, "sites": [["Ca", "4i", 0, 0.1357, 0], ["Cu", "4j", 0, 0.3775, 0.5], ["O", "4f", 0.25, 0.25, 0.5], ["O", "4h", 0.2461, 0, 0.5]], "relaxed_in": "r²SCAN", "starting_structure": "a calculated one from the Materials Project"}, "ground_state": {"method": "r²SCAN", "program": "dft", "energy_above_hull_meV_per_atom": 57, "band_gap_eV": 0.87, "magnetic_order": "antiferromagnetic"}, "notes_on_the_results": {"notes": ["With 2% less and more volume (steps of 0.02 in ln V), and the shape and atoms relaxed, in the same magnetic order, the pressure changes by +2.51 and −2.30 GPa, which is a bulk modulus of 120 GPa. Each 1% of volume changes a by 0.23%, b by 0.24% and c by 0.54%.", "The r²SCAN gap changes by −5 meV when squeezed and by 0 meV when stretched, so dE/d ln V is 0.12 eV and dE/dP is −1.0 meV per GPa. The two sides differ, so that slope is rough.", "The least direct gap changes by +9 meV when squeezed and by −9 meV when stretched, so its dE/d ln V is −0.43 eV and its dE/dP is 3.5 meV per GPa.", "The integral of the spin density's size, which is 0.21 μB per atom, changes by −0.76% when squeezed and by +0.76% when stretched, so d ln m/d ln V is 0.38.", "A slope of under 1 eV in the volume is within the method's error, so even its sign is unsure.", "The remaining notes are on the crystal's structure and ground state.", "Another structure of this formula, one from the Materials Project in space group P4/mmm, lies 49 meV per atom below the crystal.", "Without a U, the gap in r²SCAN of a compound with moments on an open d shell can be several times too narrow."]}, "run_times": {"this_property": ["r²SCAN relaxation in a fixed cell, 6 runs (32 atoms, 108 k-points, spin-polarised): from 29 s (1 step) to 3.0 min (5 steps) on 16 vCPUs, summing to 7.0 min.", "r²SCAN single point, 3 runs (16 atoms, 240 k-points, spin-polarised): 10 to 33 s each on 16 vCPUs (AMD EPYC), summing to 63 s.", "r²SCAN single point with band energies, 3 runs (16 atoms, 240 k-points, bands at 48 k-points, spin-polarised): 16 to 22 s each on 16 vCPUs (AMD EPYC), summing to 55 s.", "Together these used 2.4 vCPU-hours."]}}